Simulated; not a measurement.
{"formula": "IrF3", "space_group": "R-3c", "property": "point defect", "of": {"defect": "interstitial Cu"}, "method": {"name": "HSE06 supercell at one k-point, with the atoms held where r²SCAN left them after a search in PBEsol, and corrected for its size", "program": "VASP 6.6.1, with our DFT code for the band gap and the permittivities, and pydefect 0.10.1 for the correction"}, "notes": ["Charges from +3 to −1 were calculated, in a supercell of 64 atoms whose images lie 9.9 Å apart. There, at one mean-value k-point, away from Γ, VASP relaxed twelve defect structures with PBEsol, and then, with r²SCAN, the best at each charge that the defect held. A relaxation stops, often at its first step in the second functional, once it is predicted to gain under 4 meV more in the first or 8 meV in the second, and that gain is counted. One that runs out of steps may have up to 50 meV left. The size correction (after Kumagai and Oba) uses a static permittivity of 5.6 to 6.2 by axis.", "Where Cu has a partly filled d or f shell, its levels are less sure, since its structures and spins come from semilocal functionals, and a hybrid too can misplace such a shell.", "Each charge's spin was chosen at a k-point that splits degenerate levels, and in PBEsol unless another came close there, so a higher one may be the true one. Only the nearest neighbours are listed, so longer bonds may be left out.", "The remaining notes are on the crystal's structure and ground state.", "In our tests on compounds of Rh, Ir, Pd, Pt or Au with oxygen or a halogen, the gap in r²SCAN was typically 30 to 50% narrower than HSE06's, which may itself be too wide."], "caution": "Some of these results are doubtful; see the notes after them.", "structure": {"cell": {"a": 4.94, "c": 13.723}, "sites": [["Ir", "6b", 0, 0, 0], ["F", "18e", 0.3301, 0, 0.25]], "relaxed_in": "r²SCAN", "starting_structure": "a measured one from the Crystallography Open Database"}, "values": {"host_band_gap_eV": 3.23, "stable_charges": [1, 0, -1], "transition_levels": [{"charges": "+1/0", "above_valence_band_eV": 2.34, "below_conduction_band_eV": 0.89}, {"charges": "0/-1", "above_valence_band_eV": 2.48, "below_conduction_band_eV": 0.75}]}, "ground_state": {"method": "r²SCAN", "program": "our DFT code", "energy_above_hull_meV_per_atom": 0, "magnetic_order": "none"}, "notes_on_the_results": {"notes": ["VASP then ran HSE06 on three of the defect's structures and on the perfect cell, with the atoms held. Those are the states that were stable in r²SCAN or might become so, with any other spin that lay lowest in PBEsol but that neither of the two could hold, and the hybrid hasn't tested any other charge. The valence-band top is the perfect cell's highest level, moved by r²SCAN's step from its k-point to the true top, and the gap of 3.2 eV is HSE06's by our DFT code. These values leave out spin–orbit coupling, which narrows the ground state's gap by 0.08 eV.", "As the Fermi level rises through the gap, the defect's charge goes from +1 to 0, then −1. (+1/0) lies 2.34 eV above the valence-band top and 0.89 eV below the conduction-band bottom. (0/−1) lies 2.48 eV above the valence-band top and 0.75 eV below the conduction-band bottom.", "Counting from the valence-band top, the study from r²SCAN's energies, in the same gap, has (+1/0) at 1.92 eV; (0/−1) at 2.26 eV.", "At a charge of +1, it has 6 F at 1.99 to 2.38 Å. At a charge of 0, with one unpaired electron and 82% of the atoms' spin on two Ir and one Cu, it has 2 F at 1.89 Å. At a charge of −1, it has 2 F at 1.89 Å.", "In r²SCAN another spin lay about as low at a charge of −1. The hybrid may not have been run with that spin, so such a charge may be more stable than it seems here.", "The charge 0 is stable by only 0.07 eV, which is within this method's error, so it may not be stable at all. In such a compound of Ir, HSE06's gap may be too wide as well as too narrow, and the levels' depths err with it."], "on_the_method": {"known_error": "This sort of defect wasn't checked systematically, but donors' levels deeper than 0.1 eV were 0.3 eV from measured ones on average, and anion vacancies' 0.5 eV."}}, "run_times": {"this_property": ["Our DFT code, r²SCAN single point (8 atoms, 100 k-points): 5 s on 4 vCPUs (AMD EPYC).", "Our DFT code, HSE06 single point with band energies (8 atoms, 100 k-points, bands at 1 k-point): 19 s on 16 vCPUs (AMD EPYC).", "Our DFT code, r²SCAN single point with band energies (8 atoms, 6×6×6 k-mesh, bands at 4 k-points): 7 s on 4 vCPUs (AMD EPYC).", "Our DFT code, r²SCAN DFPT Γ-point phonons, permittivity and Born charges with their ground state (8 atoms, 196 k-points, further k-points of its own for the field's response): 24 s on 16 vCPUs (Intel Xeon).", "pydefect, finite-size charge corrections, 15 runs: 2 to 3 s each on 4 vCPUs, summing to 41 s.", "Its runs, timed or not, include those on the perfect crystal, and the semilocal search for the defect's structures."]}}